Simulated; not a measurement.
{"formula": "Pb3O4", "space_group": "P4_2/mbc", "property": "core-level binding energy in X-ray photoemission", "of": {"line": "O 1s"}, "method": {"name": "HSE06 without the valence electrons' spin–orbit coupling, with a core electron taken out of one atom in a supercell of 56 atoms, and the valence electrons relaxed (ΔSCF)", "program": "dft", "known_error": "In our tests without moments, this calculation in HSE06 missed 25 measured lines of B to Ti by 0.45 eV on average, mostly on the low side."}, "notes": ["The hole leaves the supercell charged. The DFT code adds 0.39 eV for its periodic images, with the electrons' permittivity of 5.2 to 5.3 that it gives in r²SCAN.", "Counted from the valence band's top, an energy tells as much of that top as of the atom's charge, and a spectrum that is counted from the Fermi level would lie higher.", "The sites of O are numbered as the structure lists them, and a value without a site is the mean over its atoms.", "The energies are the calculation's own, with no measured line to set their scale. In the supercell, the DFT code's search for a lower state of the electrons was off. Satellites, vibrations and surfaces are left out.", "The remaining notes are on the crystal's structure and ground state.", "The gap in r²SCAN is typically 20 to 30% too narrow, by our tests."], "values": {"binding_energy_from_the_valence_band_top_eV": 526.98, "binding_energy_from_the_valence_band_top_by_site_eV": {"O1": 526.95, "O2": 527.0}, "counted_from": "the valence band's top"}, "structure": {"cell": {"a": 8.903, "c": 6.629}, "sites": [["Pb", "4d", 0, 0.5, 0.25], ["Pb", "8h", 0.1453, 0.1641, 0], ["O", "8g", 0.329, 0.829, 0.25], ["O", "8h", 0.0946, 0.6341, 0]], "relaxed_in": "r²SCAN", "starting_structure": "a measured one from the Crystallography Open Database"}, "ground_state": {"method": "r²SCAN", "program": "dft", "energy_above_hull_meV_per_atom": 0, "magnetic_order": "none"}, "notes_on_the_results": {"notes": ["The same calculation in plain r²SCAN gives a mean of 528.07 eV. Part of that difference is the core's own, and alike in all of the element's crystals.", "The remaining notes are on the crystal's structure and ground state.", "The crystal's relaxation began in space group Pbam with 28 atoms in the primitive cell, and ended within 0.03 Å of the higher symmetry of space group P4_2/mbc."]}, "run_times": {"this_property": ["HSE06 single point (28 atoms, 16 k-points): 24 s on 16 vCPUs (AMD EPYC).", "r²SCAN DFPT permittivity and Born charges with their ground state (28 atoms, 54 k-points, 54-point k-mesh for the density and further k-points of its own for the field's response): 56 s on 16 vCPUs (AMD EPYC).", "pydefect, image-charge correction: 1 s on 4 vCPUs (AMD EPYC).", "HSE06 ΔSCF core-level binding energy from a ground state and a spin-polarised core-hole run, 2 runs (56 atoms, 2×2×2 k-mesh): 20 to 23 min each on 32 vCPUs.", "r²SCAN single point (28 atoms, 16 k-points): 41 s on 4 vCPUs (Intel Xeon).", "r²SCAN ΔSCF core-level binding energy from a ground state and a spin-polarised core-hole run, 2 runs (56 atoms, 2×2×2 k-mesh): 46 to 96 s each on 16 vCPUs (AMD EPYC).", "Together these used 24 vCPU-hours."]}}